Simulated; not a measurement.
{"formula": "Ga3AlO6", "space_group": "P-1", "property": "vacancy", "of": {"defect": "O vacancy", "site": ["O", "2i", 0.1294, 0.9929, 0.248], "charge": 0}, "method": {"name": "r²SCAN supercell, relaxed in a fixed cell", "program": "dft", "known_error": "In 25 pure metals the vacancy's energy was 0.3 eV from the measured one on average and up to 1.1 eV off, and O's in twelve oxides 0.8 eV and up to 1.9; no alloy or metallic compound was checked, and of magnetic compounds only two oxides, whose O vacancies were 0.3 and 0.9 eV too high."}, "notes": ["It is in a supercell of 100 atoms that repeats every 10.4 Å.", "In the compound the chemical potential of O is at most its element's, and wherever it is lower, the vacancy costs less by as much.", "Only the neutral defect was calculated, though in a crystal with a gap a charged one may cost less.", "An element's sites are numbered in the order in which the structure lists them.", "The remaining notes are on the crystal's structure and ground state.", "The gap in r²SCAN is typically 20 to 30% too narrow, by our tests."], "values": {"formation_energy_with_its_atom_put_in_its_element_eV": 4.3, "the_same_with_no_atom_moved_eV": 5.12, "element_as": "O₂ molecules", "change_of_net_moment_muB": 0.0}, "structure": {"cell": {"a": 6.001, "b": 6.244, "c": 6.498, "alpha": 71.31, "beta": 62.51, "gamma": 76.06}, "sites": [["Ga", "2i", 0.0764, 0.3186, 0.1892], ["Ga", "2i", 0.1054, 0.1787, 0.7049], ["Ga", "2i", 0.401, 0.8149, 0.2957], ["Al", "2i", 0.4206, 0.6808, 0.8207], ["O", "2i", 0.0618, 0.6551, 0.0613], ["O", "2i", 0.1294, 0.9929, 0.248], ["O", "2i", 0.2335, 0.3286, 0.3884], ["O", "2i", 0.2851, 0.6709, 0.6145], ["O", "2i", 0.3706, 0.998, 0.7633], ["O", "2i", 0.4497, 0.352, 0.9365]], "relaxed_in": "r²SCAN", "starting_structure": "an ordered model of a disordered alloy, made by putting other elements into a structure from the Materials Project or the Crystallography Open Database and relaxing it with the learned potential PET-OMat"}, "ground_state": {"method": "r²SCAN", "program": "dft", "energy_above_hull_meV_per_atom": 3, "magnetic_order": "none"}, "notes_on_the_results": {"notes": ["Of the sites that DFT relaxed, the cheapest is O2.", "Relaxing moves the nearest atoms: 3 Ga by between 0.26 Å inwards and 0.14 Å outwards. The only distance that shortens by 0.4 Å or more, to under 3.6 Å, is Ga–Ga, from 3.03 to 2.50 Å.", "The crystal's gap in r²SCAN is 3.48 eV, and the vacancy leaves 2.0 electrons in it, about 0.7 eV above the valence band.", "A learned potential (PET-OMat) gave DFT its first guesses, and found no other low minimum by pushing the atoms around this vacancy. Also relaxed: O5, 0.15 eV higher (its largest move is Ga's 0.26 Å, its shortest new contact is Ga–Ga at 2.46 Å and its highest filled level lies about 0.7 eV above the valence band); O3, 0.77 eV higher (its largest move is Ga's 0.30 Å, its shortest new contact is Ga–Ga at 2.70 Å and its highest filled level lies about 1.0 eV above the valence band); O4, 0.80 eV higher (its largest move is Ga's 0.30 Å, its shortest new contact is Ga–Ga at 2.70 Å and its highest filled level lies about 1.0 eV above the valence band). Further sites were relaxed only with that potential, which puts O1 and O6 higher, though it can misrank them."]}, "run_times": {"this_property": ["The learned potential PET-OMat, relaxations of a supercell with a vacancy (99 atoms, 6 defect positions): 46 s on 16 vCPUs (AMD EPYC).", "r²SCAN relaxation in a fixed cell, 5 runs (8 k-points): from 42 s (100 atoms, 5 steps) to 66 s (99 atoms, 8 steps) on 16 vCPUs (AMD EPYC), summing to 4.3 min.", "r²SCAN single point, 15 runs: from 6 s (20 atoms, 90 k-points) to 92 s (99 atoms, 18 k-points) on 16 vCPUs (AMD EPYC), summing to 12 min.", "r²SCAN single point (20 atoms, 40 k-points): 14 s on 4 vCPUs (AMD EPYC).", "Together these used 4.7 vCPU-hours.", "Its runs, timed or not, include those on the perfect crystal, but not any shared ones behind its element's energy."]}}